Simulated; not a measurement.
{"formula": "YRh6Sb4", "space_group": "P-6m2", "property": "optical response and colour of a metal", "method": {"name": "r²SCAN", "program": "dft", "known_error": "In our tests on 21 metals, its reflectance near 633 nm missed the measured one by 4 percentage points in the median, but by 19 to 28 in copper, TiN and AuAl₂, and in an earlier test by 38 in VN."}, "notes": ["The spectrum is that of independent particles, without local fields or spin–orbit coupling. The free electrons' damping isn't calculated, but taken as 0.1 eV. The transitions between bands are smeared by 0.1 eV, and their lifetimes, which would smooth peaks and dips, are left out.", "A reflectance is a flat surface's at normal incidence, and the colour is that of its mirror reflection in daylight. They and ε are means over polarisations. The film is free-standing and has that mean ε, and the sunlight is AM1.5G. The sphere is far smaller than the wavelength, and a value for a range is a mean over photon energy.", "The lowest plasmon is taken as the first energy at which ε₁ rises through zero with an ε₂ under 2, or under 5 if that zero is sharp. The strongest peak of energy loss can lie far higher. Over 8 eV ε₁ often grazes zero, so the plasmon can be many eV wide, and another zero could have counted. Its energy hasn't been tested against measurement."], "values": {"unscreened_plasma_energy_of_free_electrons_eV": 2.54, "least_unscreened_plasma_energy_over_polarisations_eV": 2.43, "polarisation_of_plasmon_and_onset": "along c", "lowest_plasmon_eV": 18.84, "interband_onset_eV": null, "reflectance_percent": {"450 nm": 44, "550 nm": 53, "633 nm": 51, "650 nm": 50}, "permittivity_at_633_nm": {"ε1": 8.0, "ε2": 22}, "interband_ε2": {"0.5 eV": 29, "0.75 eV": 30, "1 eV": 21, "1.25 eV": 23, "1.5 eV": 21, "2 eV": 22, "3 eV": 13, "5 eV": 8.9}, "colour_CIELAB": {"L*": 77, "a*": -4, "b*": 8, "C*": 9}, "sunlight_absorbed_by_an_opaque_piece_percent": 49, "daylight_through_a_10_nm_film_percent": 22, "width_of_hyperbolic_range_eV": 0.0, "absorption_of_a_small_sphere_in_water_um2_per_um3": {"400 to 700 nm": 14, "700 to 1350 nm": 4.9}, "mean_interband_ε2_from_800_to_2500_nm": 24}, "structure": {"cell": {"a": 7.591, "c": 3.982}, "sites": [["Y", "1a", 0, 0, 0], ["Rh", "3j", 0.5346, 0.4654, 0], ["Rh", "3k", 0.1986, 0.8014, 0.5], ["Sb", "1c", "1/3", "2/3", 0], ["Sb", "3k", 0.8098, 0.1902, 0.5]], "relaxed_in": "r²SCAN", "starting_structure": "a calculated one, made by putting other elements into a structure from the Materials Project or the Crystallography Open Database and relaxing it with the learned potential PET-OMat"}, "ground_state": {"method": "r²SCAN", "program": "dft", "energy_above_hull_meV_per_atom": 0, "magnetic_order": "none"}, "notes_on_the_results": {"notes": ["The free electrons' plasma energy is 2.54 eV (2.4 across c and 2.8 along c). The plasmon is given for light polarised along c, where the crystal conducts best. That polarisation's ε₁ first rises through zero at 0.88 eV, but with an ε₂ of 16 that is too damped to count as a plasmon. The lowest zero that is sharp, or has little loss, is the plasmon at 18.84 eV.", "For light polarised along c, the ε₂ of the transitions between bands is already over 1 at 0.3 eV, the lowest energy that is looked at, so no onset is given. A clear window, in which it stays under 1 just above the plasmon, is looked for only where the plasmon lies under 5 eV.", "The absorption of a small sphere of it in water has no strong, clear peak between 0.5 and 5 eV, but rises to 52 μm² per μm³ by 5 eV. The sphere's plasmon needs ε₁ near −3.5 and a small ε₂.", "From 0.55 eV to 0.88 eV, ε₁ is negative for one polarisation and positive for another, and that is the widest of several such stretches. But to count as hyperbolic it has to be larger in size than ε₂ in both, and no such range is 0.05 eV wide. Within that stretch it comes nearest at 0.69 eV, where ε is 9.1 + 34i across c and −11 + 37i along c."]}, "run_times": {"this_property": ["r²SCAN single point with independent-particle optics (11 atoms, 396 k-points, 182 bands, k·p interpolation between the k-points): 2.9 min on 4 vCPUs (AMD EPYC)."]}}